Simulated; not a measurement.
{"formula": "NbCo2B2", "space_group": "Cmc2_1", "property": "magnetic ground state among collinear orders", "method": {"name": "r²SCAN", "program": "dft", "known_error": "On metals of V to Ni other than oxides and halides in our tests, it told rightly whether a magnet has a net moment or is an antiferromagnet in 82 of 96, made strong magnets' net moments 14% too large on average, and gave moments to 13 of 22 that have no magnetic order. Its competing phases and elements may have used any of our builds. Put on one zero, their energies agreed within 0.13 meV per atom in nine of ten, but about one magnetic run in fifty ended in another state."}, "notes": ["The moments are spins alone, and a site's is that within a sphere whose radius is about 0.4 of its atom's shortest bond.", "A label such as Co1 counts that element's sites, in the structure's order.", "r²SCAN puts the magnetic metals Cr, Fe and Co too low in energy beside many of their compounds, so one that has been made can seem unstable, most of all where that element is among its competing phases.", "Plain r²SCAN's moments in the antiferromagnetic metals that we tested were about right where the measured ones are large, but 1 to 2 μB too high where those are about 2 μB or less. Plain r²SCAN also gives moments, small or large, to many metals that have no magnetic order."], "caution": "Some of these results are doubtful; see the notes after them.", "structure": {"cell": {"a": 3.202, "b": 9.534, "c": 6.31}, "sites": [["Nb", "4a", 0, 0.0845, 0], ["Co", "4a", 0, 0.1917, 0.3866], ["Co", "4a", 0, 0.3836, 0.1469], ["B", "4a", 0, 0.255, 0.6962], ["B", "4a", 0, 0.4313, 0.8131]], "relaxed_in": "r²SCAN", "starting_structure": "a calculated one from the Alexandria database"}, "values": {"magnetic_order": "antiferromagnetic", "kind_of_order_is_decided_in_this_method": true, "net_moment_μB_per_formula_unit": 0.0, "site_moments_μB": {"Co1": [0.19, -0.19, 0.1, -0.1], "Co2": [0.69, -0.69]}, "list_of_orders": [{"order": "the ground state's order (spins opposed in all of the Co2–Co2 pairs at 3.20 Å and half at 3.85 Å)", "energy_meV_per_magnetic_atom": -7.7}, {"order": "spins opposed in none of the Co2–Co2 pairs at 3.20 Å and all at 3.85 Å (0.4 μB on Co)", "energy_meV_per_magnetic_atom": -2.7}, {"order": "spins opposed in all of the Co2–Co2 pairs at 3.20 Å and none at 3.85 Å (0.4 μB on Co)", "energy_meV_per_magnetic_atom": -2.2}, {"order": "parallel spins (0.2 μB on Co)", "energy_meV_per_magnetic_atom": -1.3}, {"order": "no moments", "energy_meV_per_magnetic_atom": 0}]}, "ground_state": {"method": "r²SCAN", "program": "dft", "energy_above_hull_meV_per_atom": 53}, "notes_on_the_results": {"notes": ["By their coarse meshes of k-points, the list's energies can be several meV off.", "Another structure of this formula, one from OQMD in space group I4/mmm, lies 37 meV per atom below the crystal.", "Spins are opposed in all of the Co2–Co2 pairs at 3.20 Å and in half at 3.86 Å. DFT often gives a metal weak moments that the real one lacks, so this one's may not be real.", "This is the lowest state found from ten collinear starts. The list's distances and energies, per magnetic atom, are from rougher runs with fewer k-points, on the structure relaxed from parallel spins. With the two compared states relaxed and with the full k-points, this state lies 9.5 meV per magnetic atom below the state without moments. The atoms that count as magnetic here are half of the Co."]}}